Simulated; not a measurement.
{"conductor": "CoSi2 (fluorite)", "space_group": "Fm-3m (225)", "shape": "a free-standing (100) film with both faces ending in Si", "atoms_in_the_bare_cut's_repeat": "Co2Si6", "cover_on_the_upper_face": "F", "nominal_thickness_nm_at_r²SCAN's_lattice": 0.71, "series": ["The (100) films of CoSi2 (fluorite) with both faces ending in Si, with F on the upper face", "Covers on the 0.71 nm (100) film of CoSi2 (fluorite) with both faces ending in Si"], "about": "The ballistic conductance counts the channels that are open along the current, with the atoms at rest. It's the most that this perfect periodic structure could pass, with ideal contacts, and isn't a resistivity: a real line conducts far less once it's longer than a mean free path, and roughness can scatter its surface's states most.", "method": "Plane-wave PAW DFT in VASP, in r²SCAN, PBEsol and RPBE, at 450 eV, with the datasets F, Si and Co, about 13 Å of vacuum and no dipole correction. The structure is r²SCAN's, and in PBEsol and RPBE it's scaled evenly to that method's own bulk volume, without being relaxed again. The self-consistent run, which gives the work function, has a Gaussian smearing of 0.06 eV, and k-points that span 60 Å or more. In its fixed potential we took the bands and their slopes at 1629 k-points in r²SCAN, on a mesh that is 4 times as fine near the Fermi level. Our own script then continued each level linearly across its cell of that mesh, found the chemical potential at 300 K, and averaged the number of open channels over the electrons' energies. The bulk's values are calculated likewise, along the same direction. The nominal thickness is that of a layer that holds the conductor's atoms at the bulk's mean volume for an atom. The adsorption energy is over the bare film and half of a molecule of F2, at 0 K and with no zero-point energy, so a negative one binds. 1 fΩ m² is 10⁻¹⁵ Ω m², and one quantum is 77.5 µS.", "structure_found_by": "It's a flat cut through the crystal. It keeps r²SCAN's bulk lattice along its plane, in the shortest repeat. PBEsol relaxed all its atoms, both as cut and from a shaken start with no symmetry. The shaken one ended no lower, to within 5 meV, so r²SCAN then relaxed the other. Longer repeats and other packings weren't searched, so it needn't be the lowest form, and a real film might reconstruct or break up. One F atom in each repeat was then set on the upper face at 6 places in turn, and the whole film was shaken and relaxed in PBEsol. Those ended up to 3.80 eV apart, and r²SCAN relaxed the lowest, in any symmetry that it nearly had and that cost it no energy. Other coverages, other orders and starts beneath the face weren't tried. The cover has one atom in each repeat of the bare film, or 7.1 per nm². It's perfectly ordered, so it changes the bands but scatters nothing. Its atoms lie 3.8 Å apart, in rows that are 3.8 Å apart and run at 0° to [011] and 45° to [001]. r²SCAN's relaxation has 0.1 eV of smearing, and k-points that span 40 Å or more. With those it also tried a start with parallel moments and one with mixed signs. No moment of 0.1 μB stayed that lowers the cell by 3 meV, so the final runs start with no spin.", "tests": "Our sums gave free electrons' exact conductance within 1% in one, two and three dimensions, but they can miscount at a node or a small gap, usually upwards, unless the mesh there is very fine. Several metals' bulk conductances are within about 1% of those that a second code, our DFT code, gave by another method, and CoSi's and CuAl2's within 3%. A finer mesh moved most tested bulks' by at most about 1%. In seven films, of Cu, Ru, Mo, NiAl, MoP, CoSi and NbAs, a cutoff of 600 eV, 5 Å more vacuum, denser k-points or a finer mesh for the bands moved r²SCAN's conductance by at most 1.1%, its excess energy by 0.4% and its work function by 0.03 eV (0.7%). ", "lab_check": "The conductance hasn't been checked against measurements. The work functions missed our check, on 24 clean faces of ten elements, in films of 1.5 nm or more, against Derry, Kern and Worth's recommended values (as arXiv:1902.07811 quotes them). On average r²SCAN's were 0.28 eV (5.9%) off, PBEsol's 0.20 eV (4.2%) and RPBE's 0.41 eV (8.7%), mostly too low, where our mark was 5%. Their changes between faces were 38 to 43% off, against a mark of 35%, though about 89% had the right sign.", "results": {"r²SCAN": {"ballistic_conductance_along": {"[011]": {"in_quanta_of_2e2_over_h_per_nm_of_width": 6.48, "per_area_of_the_cross_section_per_fOhm_m2": 0.709, "the_bulk's_per_fOhm_m2": 0.799, "over_the_bulk's": 0.887, "over_the_bare_film's": 0.904, "quanta_with_the_chemical_potential_shifted_by_eV": {"-0.2": 7.57, "-0.1": 6.74, "+0.1": 6.95, "+0.2": 6.71}, "conductivity_over_the_bulk's_if_all_states_had_one_lifetime": 0.701}, "[001]": {"in_quanta_of_2e2_over_h_per_nm_of_width": 6.59, "per_area_of_the_cross_section_per_fOhm_m2": 0.721, "the_bulk's_per_fOhm_m2": 0.793, "over_the_bulk's": 0.909, "over_the_bare_film's": 0.815, "quanta_with_the_chemical_potential_shifted_by_eV": {"-0.2": 7.56, "-0.1": 6.91, "+0.1": 6.78, "+0.2": 6.58}, "conductivity_over_the_bulk's_if_all_states_had_one_lifetime": 0.628}}, "density_of_states_at_the_chemical_potential_per_eV_and_atom_of_the_conductor": 0.403, "the_bulk's_density_of_states": 0.32, "mean_of_the_two_faces'_work_functions_eV": 5.47, "adsorption_energy_eV_per_atom": -4.38}, "PBEsol": {"lengths_scaled_by": 0.9999, "ballistic_conductance_along": {"[011]": {"in_quanta_of_2e2_over_h_per_nm_of_width": 6.69, "per_area_of_the_cross_section_per_fOhm_m2": 0.732, "the_bulk's_per_fOhm_m2": 0.804, "over_the_bulk's": 0.91, "over_the_bare_film's": 0.989, "quanta_with_the_chemical_potential_shifted_by_eV": {"-0.2": 7.61, "-0.1": 6.75, "+0.1": 7.29, "+0.2": 7.28}, "conductivity_over_the_bulk's_if_all_states_had_one_lifetime": 0.706}, "[001]": {"in_quanta_of_2e2_over_h_per_nm_of_width": 6.75, "per_area_of_the_cross_section_per_fOhm_m2": 0.738, "the_bulk's_per_fOhm_m2": 0.806, "over_the_bulk's": 0.916, "over_the_bare_film's": 0.904, "quanta_with_the_chemical_potential_shifted_by_eV": {"-0.2": 7.74, "-0.1": 6.94, "+0.1": 7.03, "+0.2": 6.92}, "conductivity_over_the_bulk's_if_all_states_had_one_lifetime": 0.631}}, "density_of_states_at_the_chemical_potential_per_eV_and_atom_of_the_conductor": 0.431, "the_bulk's_density_of_states": 0.337, "mean_of_the_two_faces'_work_functions_eV": 5.4, "adsorption_energy_eV_per_atom": -4.13}, "RPBE": {"lengths_scaled_by": 1.0134, "ballistic_conductance_along": {"[011]": {"in_quanta_of_2e2_over_h_per_nm_of_width": 7.06, "per_area_of_the_cross_section_per_fOhm_m2": 0.762, "the_bulk's_per_fOhm_m2": 0.783, "over_the_bulk's": 0.973, "over_the_bare_film's": 1.14, "quanta_with_the_chemical_potential_shifted_by_eV": {"-0.2": 7.37, "-0.1": 6.76, "+0.1": 7.84, "+0.2": 7.24}, "conductivity_over_the_bulk's_if_all_states_had_one_lifetime": 0.756}, "[001]": {"in_quanta_of_2e2_over_h_per_nm_of_width": 7.04, "per_area_of_the_cross_section_per_fOhm_m2": 0.76, "the_bulk's_per_fOhm_m2": 0.787, "over_the_bulk's": 0.966, "over_the_bare_film's": 1.03, "quanta_with_the_chemical_potential_shifted_by_eV": {"-0.2": 7.58, "-0.1": 6.92, "+0.1": 7.39, "+0.2": 6.88}, "conductivity_over_the_bulk's_if_all_states_had_one_lifetime": 0.673}}, "density_of_states_at_the_chemical_potential_per_eV_and_atom_of_the_conductor": 0.472, "the_bulk's_density_of_states": 0.354, "mean_of_the_two_faces'_work_functions_eV": 5.3, "adsorption_energy_eV_per_atom": -3.93}}, "agreement_on_the_conductance_per_area": {"[011]": {"range_across_methods_as_percent_of_their_mean": 7, "it_is": "within 3% of the bulk's in at least one method"}, "[001]": {"range_across_methods_as_percent_of_their_mean": 5, "it_is": "below the bulk's in every method"}}, "inside_the_film": {"about": "In r²SCAN. The shares of the conductance along [011] weigh each state by its projections on the atoms' spheres, which favour d orbitals.", "layers": 5, "spacings_of_the_top_layers_in_the_bulk_and_here_A": [[1.328, 1.253], [1.328, 1.36], [1.328, 1.317]], "the_cover": {"atoms_per_nm2": 7.1, "height_over_the_conductor's_highest_atom_A": 1.55, "bonds_within_1.25_times_its_shortest_A": {"Si": [1.62]}, "percent_of_the_conductance": 0.7}, "percent_of_the_conductance_by_layer_from_the_top": [["Si2", 11.4], ["Co", 30.0], ["Si2", 6.0], ["Co", 34.0], ["Si2", 18.0]]}, "structure_in_r²SCAN": {"repeat_A": [[3.757, 0.0, 0.0], [0.0, 3.757, 0.0]], "currents'_directions": {"[011]": [1.0, 0.0, 0.0], "[001]": [0.707, 0.707, 0.0]}, "atoms_A": [["Si", 3.919, 1.815, 7.467], ["Si", 2.046, -0.064, 7.424], ["Co", 2.044, 1.815, 8.762], ["Si", 2.024, -0.064, 10.075], ["Si", 3.927, 1.815, 10.083], ["Co", 3.903, -0.064, 11.438], ["Si", 3.522, 1.815, 12.798], ["Si", 1.99, -0.064, 12.584], ["F", 0.243, 1.815, 14.345]]}, "run_times": ["r²SCAN relaxation of a bulk crystal, in VASP, 4 runs (2 to 3 atoms): 14 to 49 s each on 16 vCPUs (AMD EPYC, Intel Xeon).", "r²SCAN bands of a bulk crystal, in VASP (3 atoms): 301 s on 32 vCPUs (AMD EPYC).", "PBEsol relaxation of a bulk crystal, in VASP, 4 runs (2 to 3 atoms): 5 to 26 s each on 16 vCPUs (AMD EPYC, Intel Xeon).", "PBEsol bands of a bulk crystal, in VASP (3 atoms): 138 s on 32 vCPUs (AMD EPYC).", "RPBE relaxation of a bulk crystal, in VASP, 4 runs (2 to 3 atoms): 9 to 20 s each on 16 vCPUs (AMD EPYC, Intel Xeon).", "RPBE bands of a bulk crystal, in VASP (3 atoms): 169 s on 32 vCPUs (AMD EPYC).", "PBEsol relaxation of a film, in VASP, 9 runs (8 to 9 atoms): 34 to 714 s each on 16 vCPUs (AMD EPYC, Intel Xeon).", "r²SCAN relaxation of a film, in VASP, 2 runs (8 to 9 atoms): 203 to 567 s each on 16 vCPUs (AMD EPYC).", "r²SCAN single point of a film, in VASP, 5 runs (8 to 9 atoms): 85 to 482 s each on 16 vCPUs (AMD EPYC, Intel Xeon).", "r²SCAN bands of a film, in VASP, 2 runs (8 to 9 atoms): 1,380 to 2,948 s each on 16 vCPUs (Intel Xeon).", "r²SCAN single point of a bulk crystal, in VASP, 2 runs (2 to 3 atoms): 27 to 85 s each on 16 vCPUs (AMD EPYC).", "PBEsol bands of a film, in VASP, 2 runs (8 to 9 atoms): 991 to 1,629 s each on 16 vCPUs (Intel Xeon).", "PBEsol single point of a bulk crystal, in VASP, 2 runs (2 to 3 atoms): 9 to 26 s each on 16 vCPUs (AMD EPYC, Intel Xeon).", "RPBE bands of a film, in VASP, 2 runs (8 to 9 atoms): 684 to 1,355 s each on 16 vCPUs (AMD EPYC).", "RPBE single point of a bulk crystal, in VASP, 2 runs (2 to 3 atoms): 9 to 27 s each on 16 vCPUs (AMD EPYC).", "r²SCAN relaxation of a molecule, in VASP, 2 runs (2 atoms): 22 to 31 s each on 16 vCPUs (AMD EPYC).", "r²SCAN single point of a molecule, in VASP (2 atoms): 42 s on 16 vCPUs (AMD EPYC).", "PBEsol single point of a film, in VASP (8 atoms): 62 s on 16 vCPUs (AMD EPYC).", "PBEsol relaxation of a molecule, in VASP, 2 runs (2 atoms): 6 to 47 s each on 16 vCPUs (AMD EPYC).", "PBEsol single point of a molecule, in VASP (2 atoms): 12 s on 16 vCPUs (AMD EPYC).", "RPBE single point of a film, in VASP (8 atoms): 43 s on 16 vCPUs (Intel Xeon).", "RPBE relaxation of a molecule, in VASP, 2 runs (2 atoms): 8 to 17 s each on 16 vCPUs (AMD EPYC).", "RPBE single point of a molecule, in VASP (2 atoms): 12 s on 16 vCPUs (AMD EPYC)."]}